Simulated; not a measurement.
{"formula": "SrZnF4", "space_group": "I4_1/a", "property": "band gap under pressure", "method": {"name": "r²SCAN, from cells of slightly less and more volume with the shape and atoms relaxed, at 0 K", "program": "dft", "known_error": "In our tests of r²SCAN on nine mostly stiff crystals without moments, the gap's dE/d ln V was on average 1.0 eV from the measured one and its dE/dP 7 meV per GPa, though a soft crystal's error per GPa can be many times that."}, "notes": ["The remaining notes are on the crystal's structure and ground state.", "The gap of a halide in r²SCAN is typically 25 to 35% too narrow, by our tests."], "structure": {"origin_choice": 2, "cell": {"a": 5.445, "c": 11.635}, "sites": [["Sr", "4a", 0, 0.25, 0.125], ["Zn", "4b", 0, 0.25, 0.625], ["F", "16f", 0.1638, -0.0036, 0.7103]], "relaxed_in": "r²SCAN", "starting_structure": "a measured one from the Crystallography Open Database"}, "values": {"gap_slope_with_pressure_meV_per_GPa": 58.3, "gap_slope_with_log_volume_eV": -3.84, "least_direct_gap_slope_with_log_volume_eV": -3.84, "hydrostatic_bulk_modulus_GPa": 65.9}, "ground_state": {"method": "r²SCAN", "program": "dft", "energy_above_hull_meV_per_atom": 17, "band_gap_eV": 5.91, "magnetic_order": "none"}, "notes_on_the_results": {"notes": ["With 2% less and more volume (steps of 0.02 in ln V), and the shape and atoms relaxed, the pressure changes by +1.37 and −1.26 GPa, which is a bulk modulus of 65.9 GPa. Each 1% of volume changes a by 0.29% and c by 0.41%.", "The r²SCAN gap changes by +78 meV when squeezed and by −76 meV when stretched, so dE/d ln V is −3.84 eV and dE/dP is 58.3 meV per GPa.", "The gap stays direct, so the least direct gap has nearly the same slope."]}, "run_times": {"this_property": ["r²SCAN relaxation in a fixed cell, 5 runs (12 atoms, 245 k-points): from 7 s to 10 s (both of those: 4 steps) on 16 vCPUs (AMD EPYC), summing to 40 s.", "r²SCAN single point with band energies, 3 runs (12 atoms, 75 k-points, bands at 24 k-points): 6 s each on 4 vCPUs (AMD EPYC), summing to 18 s.", "Together these used 12 vCPU-minutes."]}}